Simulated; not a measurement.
{"formula": "NbS2", "space_group": "R3m", "property": "band gap and magnetic moments under pressure", "method": {"name": "r²SCAN+rVV10, from cells of slightly less and more volume with the shape and atoms relaxed, at 0 K", "program": "dft", "known_error": "In our tests of r²SCAN on nine mostly stiff crystals without moments, the gap's dE/d ln V was on average 1.0 eV from the measured one and its dE/dP 7 meV per GPa, though a soft crystal's error per GPa can be many times that, and those tests say nothing of a magnet's slopes."}, "notes": ["Its molecules, chains or layers are only weakly bound to one another, so the modulus, and any slope per GPa, is rough.", "The remaining notes are on the crystal's structure and ground state.", "r²SCAN+rVV10 can choose the wrong magnetic order, or give one to a crystal that really has none."], "caution": "Some of these results are doubtful; see the notes after them.", "values": {"gap_slope_with_pressure_meV_per_GPa": -24.1, "gap_slope_with_log_volume_eV": 0.9, "least_direct_gap_slope_with_log_volume_eV": 0.49, "log_moment_slope_with_log_volume": 0.5, "hydrostatic_bulk_modulus_GPa": 37.4}, "measured": ["Measured: bulk modulus 57 GPa (3-layer polytype, powder X-ray diffraction in a diamond anvil cell to 14 GPa)."], "structure": {"cell": {"a": 3.34, "c": 18.385}, "sites": [["Nb", "3a", 0, 0, 0], ["S", "3a", 0, 0, 0.2487], ["S", "3a", 0, 0, 0.4183]], "relaxed_in": "r²SCAN+rVV10", "starting_structure": "a calculated one from the Alexandria database"}, "ground_state": {"method": "r²SCAN+rVV10", "program": "dft", "energy_above_hull_meV_per_atom": 0, "band_gap_eV": 0.12, "magnetic_order": "antiferromagnetic"}, "notes_on_the_results": {"notes": ["With 1% less and more volume (steps of 0.01 in ln V), and the shape and atoms relaxed, in the same magnetic order, the pressure changes by +0.39 and −0.35 GPa, which is a bulk modulus of 37.4 GPa. Each 1% of volume changes a by 0.12% and c by 0.76%.", "The r²SCAN+rVV10 gap changes by −9 meV when squeezed and by +9 meV when stretched, so dE/d ln V is 0.90 eV and dE/dP is −24.1 meV per GPa.", "The least direct gap changes by −5 meV when squeezed and by +5 meV when stretched, so its dE/d ln V is 0.49 eV and its dE/dP is −13.0 meV per GPa.", "The integral of the spin density's size, which is 0.23 μB per atom, changes by −0.52% when squeezed and by +0.48% when stretched, so d ln m/d ln V is 0.50.", "A slope of under 1 eV in the volume is within the method's error, so even its sign is unsure.", "The remaining notes are on the crystal's structure and ground state.", "The crystal's relaxation began in space group Fmm2 with 3 atoms in the primitive cell, and didn't keep that symmetry, though it ended within 0.03 Å of some that it had lacked.", "Calculated moments can open a gap as narrow as this crystal's in one that is really a metal, as r²SCAN's do in TaSe₂, though a real gap may also be wider."]}, "run_times": {"this_property": ["r²SCAN+rVV10 relaxation in a fixed cell, 9 runs (12 atoms, 168 k-points, spin-polarised): from 25 s (1 step) to 67 s (5 steps) on 16 vCPUs (AMD EPYC), summing to 7.3 min.", "r²SCAN+rVV10 single point with band energies, 3 runs (12 atoms, 168 k-points, bands at 262 k-points, spin-polarised): 28 to 37 s each on 16 vCPUs (AMD EPYC), summing to 94 s.", "Together these used 2.4 vCPU-hours."]}}